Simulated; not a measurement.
{"formula": "RbEuZrF7", "space_group": "Cmcm", "property": "Mössbauer parameters", "of": {"nucleus": "151Eu"}, "method": {"name": "r²SCAN", "program": "dft", "known_error": "In our tests its isomer shifts missed 26 measured ones by 1.3 mm/s on average, of a range of 14."}, "notes": ["The parameters are for atoms at rest. Velocities are for the γ ray of 21.54 keV. The coupling is eQVzz, for the ground level's tabulated quadrupole moment Q of +903 mb (Stone, IAEA, INDC(NDS)-0833, 2021).", "The isomer shift is against EuF₃, from the density at the nucleus by a straight line that is fitted to the measured shifts of 26 sites. It spreads the shifts of Eu(II) about half as widely again as they are measured. For Eu(III) it has held only in oxides and a fluoride. Beside Cl and Br, r²SCAN left that ion partly divalent, and its shift 4 mm/s too low. We haven't compared this nucleus's calculated couplings with measured ones.", "Spin–orbit coupling is left out, which can move the gradients at and beside Eu. In our tests it moved some heavy elements' by next to nothing, and Bi's in Bi₂Se₃ by over half.", "The gradients are those of the magnetic state, whose order, uneven filling of the orbitals or slight distortion can give a site a gradient or an asymmetry that the structure's symmetry forbids.", "The line was fitted to shifts from −13.6 to +0.8 mm/s, so one outside that range may be further off.", "The remaining notes are on the crystal's structure and ground state.", "r²SCAN can make the volume of a compound of divalent Eu 5% too small.", "r²SCAN puts europium's filled 4f states too high, so the real gap may be much wider than r²SCAN's.", "r²SCAN can choose the wrong magnetic order, or give one to a crystal that really has none."], "caution": "The crystal's structure or ground state is in some doubt; see the notes after the results.", "values": {"sites": {"Eu": {"isomer_shift_mm_per_s": -14.1, "quadrupole_coupling_mm_per_s": 13.58, "Vzz_1e21_V_per_m2": 10.8, "asymmetry": 0.77, "Vzz_axis": "along c (towards a neighbouring F)"}}}, "structure": {"cell": {"a": 7.203, "b": 11.366, "c": 8.781}, "sites": [["Rb", "4a", 0, 0, 0], ["Eu", "4c", 0, 0.3175, 0.25], ["Zr", "4c", 0, 0.7065, 0.25], ["F", "4c", 0, 0.5263, 0.25], ["F", "8f", 0, 0.2799, 0.5198], ["F", "8g", 0.1686, 0.859, 0.25], ["F", "8g", 0.2204, 0.152, 0.25]], "relaxed_in": "r²SCAN", "starting_structure": "a guess, made by putting other elements into another crystal's structure, and relaxing or resizing it with learned potentials"}, "ground_state": {"method": "r²SCAN", "program": "dft", "energy_above_hull_meV_per_atom": 23, "magnetic_order": "ferromagnetic", "kind_of_order_is_decided_in_this_method": false}, "notes_on_the_results": {"notes": ["No hyperfine field is given, since in our tests at Eu and Gd its contact part was 3 to 8 times the whole measured field.", "The remaining notes are on the crystal's structure and ground state.", "The magnetic order is undecided, since the lowest states are too close to rank with confidence."]}, "run_times": {"this_property": ["r²SCAN single point with electric field gradients (20 atoms, 180 k-points, spin-polarised): 65 s on 16 vCPUs (Intel Xeon)."]}}